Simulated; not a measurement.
{"formula": "TbIr2Ge2", "space_group": "P4/nmm", "property": "shifts of the vibrations at Γ with pressure", "method": {"name": "harmonic modes at Γ, from force constants by perturbation theory in r²SCAN, in cells with 2% less and more volume, with the shape and atoms relaxed", "program": "Our DFT code, with our own scripts for the modes and their slopes", "known_error": "In our only test on a metal, Sb, the slope was nearly twice the measured one, while in 14 insulators without moments, half of 62 measured slopes, all under 10 cm⁻¹ per GPa, were met within 0.4."}, "notes": ["A Grüneisen parameter is −d ln ν/d ln V, and a slope is that times the frequency over the bulk modulus, both at zero pressure and 0 K.", "In our tests, two codes' Grüneisen parameters differed by up to 0.15 for lines above 170 cm⁻¹, and mostly by up to 0.4 for those from 90 to 150, and none under 90 was compared. For a line near 90 cm⁻¹ that pressure softens fast, they were −5.9 and −4.4.", "In our tests on 20 non-magnetic metals in r²SCAN, 1.5 times the k-points along each axis changed the highest line's Grüneisen parameter by 3% or less in 18, and by 10 and 14% in the other two.", "The k-points can move a metal's low modes far: in our tests a denser mesh raised one by half in one metal, and made a large imaginary one real in another.", "Our tests of these vibrations against measurement had no crystal with a partly filled 4f shell in the core.", "The values leave out spin–orbit coupling.", "The remaining notes are on the crystal's structure and ground state.", "Tb is calculated as trivalent, with its 4f electrons held in the core, so their moment and levels are left out. Its PAW file is pslibrary's, regenerated with an added f projector that was set by agreement with VASP.", "The ground state's values with spin–orbit coupling are our DFT code's without it, plus the changes that VASP finds in r²SCAN, since our DFT code can't add it with our PAW files that hold 4f electrons in the core."], "caution": "Some of these results are doubtful; see the notes after them.", "values": {"highest_mode_slope_cm-1_per_GPa": 3.3, "highest_mode_gruneisen_parameter": 1.97, "least_gruneisen_parameter_of_modes_from_50_cm-1": 0.8, "modes": [{"frequency_cm-1": 54, "symmetry": "Eu", "allowed_in": "infrared", "gruneisen_parameter": 1.2, "slope_cm-1_per_GPa": 0.4, "kinetic_energy_and_motion": "Ir 78%, Ge 22%"}, {"frequency_cm-1": 75, "symmetry": "Eg", "allowed_in": "Raman", "gruneisen_parameter": 2.4, "slope_cm-1_per_GPa": 1.0, "kinetic_energy_and_motion": "Tb 81%"}, {"frequency_cm-1": 80, "symmetry": "Eg", "allowed_in": "Raman", "gruneisen_parameter": 0.8, "slope_cm-1_per_GPa": 0.4, "kinetic_energy_and_motion": "Ir 70%, Ge 18%"}, {"frequency_cm-1": 88, "symmetry": "Eu", "allowed_in": "infrared", "gruneisen_parameter": 3.2, "slope_cm-1_per_GPa": 1.6, "kinetic_energy_and_motion": "Tb 75%, Ir 21%"}, {"frequency_cm-1": 91, "symmetry": "A1g", "allowed_in": "Raman", "gruneisen_parameter": 2.7, "slope_cm-1_per_GPa": 1.4, "kinetic_energy_and_motion": "Tb 100%"}, {"frequency_cm-1": 91, "symmetry": "A2u", "allowed_in": "infrared", "gruneisen_parameter": 2.9, "slope_cm-1_per_GPa": 1.5, "kinetic_energy_and_motion": "Tb 76%, Ir 20%"}, {"frequency_cm-1": 115, "symmetry": "B1g", "allowed_in": "Raman", "gruneisen_parameter": 2.2, "slope_cm-1_per_GPa": 1.4, "kinetic_energy_and_motion": "Ir 100%"}, {"frequency_cm-1": 119, "symmetry": "Eg", "allowed_in": "Raman", "gruneisen_parameter": 1.5, "slope_cm-1_per_GPa": 1.0, "kinetic_energy_and_motion": "Ir 66%, Ge 29%"}, {"frequency_cm-1": 129, "symmetry": "A2u", "allowed_in": "infrared", "gruneisen_parameter": 1.9, "slope_cm-1_per_GPa": 1.4, "kinetic_energy_and_motion": "Ir 83%, Ge 17%"}, {"frequency_cm-1": 147, "symmetry": "A1g", "allowed_in": "Raman", "gruneisen_parameter": 1.6, "slope_cm-1_per_GPa": 1.3, "kinetic_energy_and_motion": "Ir 90%"}, {"frequency_cm-1": 176, "symmetry": "B1g", "allowed_in": "Raman", "gruneisen_parameter": 1.91, "slope_cm-1_per_GPa": 1.9, "kinetic_energy_and_motion": "Ge 100%; stretches Ir–Ge"}, {"frequency_cm-1": 201, "symmetry": "A2u", "allowed_in": "infrared", "gruneisen_parameter": 1.85, "slope_cm-1_per_GPa": 2.1, "kinetic_energy_and_motion": "Ge 78%, Ir 21%; stretches Ir–Ge"}, {"frequency_cm-1": 212, "symmetry": "Eu", "allowed_in": "infrared", "gruneisen_parameter": 2.06, "slope_cm-1_per_GPa": 2.5, "kinetic_energy_and_motion": "Ge 74%, Ir 26%; stretches Ir–Ge"}, {"frequency_cm-1": 219, "symmetry": "Eu", "allowed_in": "infrared", "gruneisen_parameter": 1.87, "slope_cm-1_per_GPa": 2.3, "kinetic_energy_and_motion": "Ge 80%, Ir 19%; stretches Ir–Ge"}, {"frequency_cm-1": 233, "symmetry": "Eg", "allowed_in": "Raman", "gruneisen_parameter": 2.01, "slope_cm-1_per_GPa": 2.6, "kinetic_energy_and_motion": "Ge 66%, Ir 33%; stretches Ir–Ge"}, {"frequency_cm-1": 253, "symmetry": "Eg", "allowed_in": "Raman", "gruneisen_parameter": 1.95, "slope_cm-1_per_GPa": 2.8, "kinetic_energy_and_motion": "Ge 81%, Ir 19%; stretches Ir–Ge"}, {"frequency_cm-1": 270, "symmetry": "A2u", "allowed_in": "infrared", "gruneisen_parameter": 2.32, "slope_cm-1_per_GPa": 3.5, "kinetic_energy_and_motion": "Ge 80%, Ir 20%; stretches Ir–Ge"}, {"frequency_cm-1": 299, "symmetry": "A1g", "allowed_in": "Raman", "gruneisen_parameter": 1.97, "slope_cm-1_per_GPa": 3.3, "kinetic_energy_and_motion": "Ge 90%; stretches Ir–Ge"}], "bulk_modulus_GPa": 177, "percent_change_of_axes_for_1_percent_of_volume": {"a": 0.35, "c": 0.29}}, "structure": {"origin_choice": 2, "cell": {"a": 4.199, "c": 10.056}, "sites": [["Tb", "2c", 0.25, 0.25, 0.2531], ["Ir", "2a", 0.75, 0.25, 0], ["Ir", "2c", 0.25, 0.25, 0.6292], ["Ge", "2b", 0.75, 0.25, 0.5], ["Ge", "2c", 0.25, 0.25, 0.8679]], "relaxed_in": "r²SCAN", "starting_structure": "a calculated one from the Materials Project"}, "ground_state": {"method": "r²SCAN", "program": "our DFT code", "energy_above_hull_meV_per_atom": 3, "magnetic_order_without_4f_moments": "none"}, "notes_on_the_results": {"notes": ["If it's really a metal, free electrons largely hide the infrared lines.", "A separate calculation of its harmonic spectrum, by frozen waves, found no imaginary mode at its own wavevectors."]}, "run_times": {"this_property": ["Our DFT code, r²SCAN relaxation in a fixed cell, 5 runs (10 atoms, 486 k-points): from 11 s (1 step) to 25 s (3 steps) on 16 vCPUs (Intel Xeon), summing to 94 s.", "Our DFT code, r²SCAN DFPT Γ-point phonons with their ground state, 3 runs (10 atoms, 486 k-points): 12 to 16 min each on 16 vCPUs (Intel Xeon), summing to 44 min.", "Together these used 12 vCPU-hours."]}}